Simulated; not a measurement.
{"formula": "Ce2FeO2S2", "space_group": "C2/m", "property": "Bader charges", "method": {"name": "r²SCAN, with Bader's analysis of the density", "program": "our DFT code", "known_error": "In our tests on over 100 crystals, our DFT code's and VASP's mean charges of an element differed by 0.01 e in the median, and by about 0.3 e at most, in perchlorates, where our DFT code's match a calculation with all the electrons."}, "notes": ["A Bader charge is not an oxidation state: in a salt it's usually smaller, and in an alloy it also counts how the atoms share the space.", "Our own script averages the atoms' charges, and gives any maximum of the density on a bond between two like atoms of a non-metal or metalloid to those atoms.", "The remaining notes are on the crystal's structure and ground state.", "r²SCAN leaves the 4f electron of trivalent Ce at the Fermi level, which can make an insulator a metal. A partly filled 4f shell has several states in r²SCAN, and a calculation can end in one that is up to 0.1 eV per atom above the lowest.", "Beside the open 4f shell of trivalent Ce, Eu or Yb, the gap in r²SCAN usually opens at the 4f levels, and was 4 to 8 times too narrow in our tests on five oxides.", "r²SCAN can choose the wrong magnetic order, or give one to a crystal that really has none.", "r²SCAN puts the magnetic metals Cr, Fe and Co too low in energy beside many of their compounds, so this crystal's energy above the hull may be too high."], "values": {"mean_charges_e": {"Ce": 1.99, "Fe": 1.26, "O": -1.32, "S": -1.3}, "mean_basin_volumes_Å3": {"Ce": 18.6, "Fe": 11.0, "O": 12.3, "S": 26.5}}, "structure": {"cell": {"a": 11.171, "b": 3.856, "c": 6.852, "beta": 121.5}, "sites": [["Ce", "4i", 0.1889, 0, 0.7269], ["Fe", "2a", 0, 0, 0], ["O", "4i", 0.1934, 0, 0.0818], ["S", "4i", 0.4392, 0, 0.6817]], "relaxed_in": "r²SCAN", "starting_structure": "a calculated one from the Alexandria database"}, "ground_state": {"method": "r²SCAN", "program": "our DFT code", "energy_above_hull_meV_per_atom": 83, "magnetic_order": "antiferromagnetic"}, "run_times": {"this_property": ["Our DFT code, r²SCAN single point with Bader charges (14 atoms, 180 k-points, spin-polarised): 5.8 min on 16 vCPUs (Intel Xeon)."]}}